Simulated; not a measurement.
{"formula": "Mn2Ta2O7", "space_group": "C2/m", "property": "phonon spectrum", "method": {"name": "harmonic phonons by finite displacements in r²SCAN+U", "program": "The DFT code for the forces and phonopy 4.13 for the interpolation, with our own scripts for the force constants and sums", "known_error": "In our tests of r²SCAN on magnetic insulators, mostly with a U, the highest optical frequency at Γ, without any longitudinal shift, was typically 1% from the measured one and at worst 35% (17 crystals), and the entropy, which lacks the spins' part, up to 22% too low (4)."}, "notes": ["The force constants are from frozen waves at 6 distinct wavevectors, on a superlattice that is at least 10 Å across.", "The LO–TO splitting is from Born charges and ε∞ found by perturbation theory with PBEsol+U, on the crystal as relaxed in PBEsol+U, with a U of 3.9 eV on Mn, so the longitudinal modes and the highest frequency are less sure than the rest.", "The optical frequencies at Γ are without the shift of the longitudinal modes.", "The sums over the modes are given whether or not the crystal survives to each temperature, and leave out anharmonicity, thermal expansion and the spins' part.", "An instability between the calculated wavevectors could be missed, as could a weak one to a uniform strain.", "The Debye temperature is that of a Debye spectrum with the same mean frequency, and can lie far from the usual one, which rests on the sound waves.", "Wavevectors q are in the reciprocal axes of the conventional cell. After ≡ comes the shortest equivalent one.", "The values leave out spin–orbit coupling.", "The remaining notes are on the crystal's structure and ground state.", "In our tests on oxides of divalent Mn or Ni, the gap in r²SCAN with a U was mostly too narrow, by up to 1.8 eV.", "r²SCAN+U can choose the wrong magnetic order, or give one to a crystal that really has none."], "caution": "Some of these results are doubtful; see the notes after them.", "values": {"has_imaginary_modes": false, "highest_frequency_cm-1": 984, "optical_frequencies_at_gamma_cm-1": [40, 103, 128, 139, 143, 158, 169, 176, 191, 213, 216, 223, 236, 262, 277, 280, 298, 305, 306, 374, 379, 448, 457, 598, 666, 712, 722, 780, 867, 926], "highest_longitudinal_frequency_at_gamma_cm-1": 984, "frequencies_at_zone_boundary_cm-1": {"q = (0, 0, 1/2)": [42, 52, 54, 101, 118, 123, 124, 142, 164, 181, 181, 186, 205, 219, 238, 242, 247, 278, 282, 299, 312, 334, 389, 397, 420, 459, 631, 661, 721, 772, 841, 849, 933], "q = (1/2, 1/2, 0)": [43, 48, 85, 92, 107, 122, 123, 143, 150, 156, 194, 203, 218, 227, 233, 245, 249, 266, 284, 292, 347, 347, 369, 384, 444, 452, 639, 668, 721, 761, 820, 856, 970], "q = (1, 0, 1/2) ≡ (0, 1, 1/2)": [51, 70, 78, 86, 87, 119, 134, 148, 152, 164, 174, 211, 222, 222, 241, 242, 266, 278, 282, 319, 330, 350, 368, 392, 405, 468, 636, 643, 714, 729, 835, 874, 930], "q = (1/2, 1/2, 1/2)": [52, 65, 73, 87, 114, 134, 144, 145, 154, 163, 192, 195, 217, 219, 224, 250, 259, 273, 275, 302, 343, 350, 381, 402, 415, 456, 628, 663, 718, 785, 796, 860, 955], "q = (1, 0, 0) ≡ (0, 1, 0)": [55, 80, 92, 93, 105, 132, 135, 141, 166, 174, 177, 206, 207, 207, 234, 248, 264, 272, 279, 294, 342, 347, 348, 387, 413, 460, 602, 682, 706, 765, 850, 856, 934]}, "dispersion_cm-1": {"(ζ, 0, 0)": {"ζ = 0": [0, 0, 0, 40, 103, 130, 139, 143, 158, 169, 176, 191, 213, 223, 228, 252, 262, 277, 280, 305, 306, 374, 375, 409, 448, 457, 666, 670, 712, 757, 780, 867, 979], "ζ = 1/2*": [53, 59, 60, 103, 107, 114, 119, 138, 157, 157, 169, 212, 220, 222, 244, 249, 259, 267, 285, 289, 324, 369, 380, 393, 430, 453, 642, 675, 709, 765, 815, 858, 973], "ζ = 1": [55, 80, 92, 93, 105, 132, 135, 141, 166, 174, 177, 206, 207, 207, 234, 248, 264, 272, 279, 294, 342, 347, 348, 387, 413, 460, 602, 682, 706, 765, 850, 856, 934]}, "(0, ζ, 0)": {"ζ = 0": [0, 0, 0, 40, 108, 128, 139, 143, 158, 176, 181, 191, 213, 216, 236, 237, 262, 277, 280, 298, 306, 316, 374, 379, 457, 458, 598, 666, 722, 780, 844, 867, 926], "ζ = 1/2*": [34, 44, 60, 83, 120, 125, 144, 154, 165, 167, 170, 193, 215, 226, 227, 231, 258, 279, 286, 293, 315, 334, 356, 386, 440, 460, 600, 674, 714, 772, 846, 863, 930], "ζ = 1": [55, 80, 92, 93, 105, 132, 135, 141, 166, 174, 177, 206, 207, 207, 234, 248, 264, 272, 279, 294, 342, 347, 348, 387, 413, 460, 602, 682, 706, 765, 850, 856, 934]}, "(0, 0, ζ)": {"ζ = 0": [0, 0, 0, 40, 103, 131, 139, 143, 169, 176, 177, 191, 213, 223, 230, 261, 262, 277, 280, 304, 305, 306, 374, 383, 448, 457, 637, 666, 712, 780, 825, 867, 926], "ζ = 1/4*": [33, 37, 42, 73, 111, 123, 144, 146, 148, 170, 180, 202, 204, 227, 241, 247, 255, 273, 276, 299, 311, 325, 381, 386, 437, 458, 634, 663, 716, 776, 831, 860, 930], "ζ = 1/2": [42, 52, 54, 101, 118, 123, 124, 142, 164, 181, 181, 186, 205, 219, 238, 242, 247, 278, 282, 299, 312, 334, 389, 397, 420, 459, 631, 661, 721, 772, 841, 849, 933]}}, "density_of_states": {"bin_width_cm-1": 50, "percent_of_modes": [3, 10, 12, 10, 13, 11, 6, 7, 3, 3, 0, 0, 3, 3, 4, 3, 3, 3, 2, 1]}, "mean_frequency_cm-1": 341, "mean_frequency_by_element_cm-1": {"Mn": 182, "Ta": 189, "O": 429}, "debye_temperature_of_the_mean_frequency_K": 653, "widest_gap_cm-1": 130, "branch_groups": [{"branches": 26, "range_cm-1": [0, 468], "kinetic_energy_percent": {"O": 56, "Mn": 23, "Ta": 21}}, {"branches": 6, "range_cm-1": [598, 874], "kinetic_energy_percent": {"O": 93}}, {"branches": 1, "range_cm-1": [926, 984], "kinetic_energy_percent": {"O": 98}}], "zero_point_energy_meV_per_atom": 63.3, "vibrational_free_energy_meV_per_atom": {"50 K": 63, "100 K": 61, "200 K": 49, "298 K": 28, "600 K": -69, "1000 K": -255}, "vibrational_entropy_J_per_K_mol_atoms": {"50 K": 2.3, "100 K": 7.0, "200 K": 16.0, "298 K": 23.1, "600 K": 38.1, "1000 K": 50.3}, "isochoric_heat_capacity_J_per_K_mol_atoms": {"50 K": 4.1, "100 K": 9.7, "200 K": 16.2, "298 K": 19.4, "600 K": 23.1, "1000 K": 24.2}, "isochoric_specific_heat_at_298_K_J_per_g_K": 0.366, "mean_on_site_force_constant_N_per_m": {"Mn": 125, "Ta": 712, "O": 236}, "rms_displacement_along_one_axis_at_298_K_Å": null, "rms_displacement_along_one_axis_at_0_K_Å": null, "rms_displacement_by_axis_at_298_K_Å": null}, "structure": {"cell": {"a": 6.615, "b": 9.021, "c": 5.372, "beta": 100.66}, "sites": [["Mn", "4g", 0, 0.3095, 0], ["Ta", "4i", 0.256, 0, 0.391], ["O", "2c", 0, 0, 0.5], ["O", "4i", 0.4368, 0, 0.7174], ["O", "8j", 0.2263, 0.1715, 0.2019]], "relaxed_in": "r²SCAN+U (U = 1.7 eV on Mn)", "starting_structure": "a calculated one from the Alexandria database"}, "ground_state": {"method": "r²SCAN+U", "program": "dft", "energy_above_hull_meV_per_atom": 65, "magnetic_order": "antiferromagnetic"}, "notes_on_the_results": {"notes": ["No mode is imaginary at the wavevectors that were calculated. Between them the interpolation dips to 17i cm⁻¹ in a few modes, which is probably its own error. Calculated directly at q = (0, 1/3, 1/6), where it gave 15i, the lowest mode is 30 cm⁻¹.", "The zone's boundary is listed only where a wave doubles the cell. The softest mode there has 54% of its kinetic energy on Ta and 44% on O, and moves the atoms mostly along b. O moves furthest.", "The displacements are unsettled and may be far off, and the sums at 50 to 200 K are less sure than the rest, since they rest on the longest waves, which the interpolation makes too soft.", "The forces are those of its calculated antiferromagnetic order at 0 K.", "The dispersion's lines are in the reciprocal axes of the conventional cell, and run from Γ up to the wave that doubles the primitive cell. A point with * is interpolated, which is least sure for the lowest branches, and can make a real mode imaginary. At ζ = 0 the longitudinal modes have their shift for that direction. Here the interpolation may well make the lowest modes too soft.", "The remaining notes are on the crystal's structure and ground state.", "Learned potentials relaxed some other structures of this formula and put them higher, and DFT didn't calculate them, so one may still be lower."]}, "run_times": {"this_property": ["r²SCAN+U single point, 108 runs (spin-polarised): from 13 s (22 atoms, 64 k-points) to 2.5 min (132 atoms, 12 k-points) on 16 vCPUs, summing to 76 min.", "PBEsol+U single point (22 atoms, 32 k-points, spin-polarised): 11 s on 4 vCPUs (AMD EPYC).", "PBEsol+U single point (22 atoms, 147 k-points, spin-polarised): 12 s on 16 vCPUs (AMD EPYC).", "PBEsol+U relaxation (22 atoms, 32 k-points, spin-polarised, 5 steps): 9 s on 16 vCPUs (AMD EPYC).", "PBEsol+U single point with band energies, 2 runs (22 atoms, 147 k-points, spin-polarised): 17 s (bands at 33 k-points) and 21 s (bands at 77 k-points) on 16 vCPUs (AMD EPYC).", "PBEsol+U DFPT permittivity and Born charges with their ground state (22 atoms, 32 k-points, further k-points of its own for the field's response, spin-polarised): 45 s on 16 vCPUs (AMD EPYC).", "phonopy, phonon spectrum and thermal properties from given force constants (11 atoms): 4 s on 4 vCPUs (AMD EPYC).", "phonopy, phonon density of states from given force constants (11 atoms): 2 s on 4 vCPUs (AMD EPYC).", "phonopy, phonon dispersion from given force constants (11 atoms): 2 s on 4 vCPUs (AMD EPYC).", "Together these used 21 vCPU-hours."]}}